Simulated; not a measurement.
{"formula": "Sc4BBr3Cl2", "space_group": "C2/m", "property": "optical response and colour of a metal", "method": {"name": "r²SCAN", "program": "dft", "known_error": "In our tests on 21 metals, its reflectance near 633 nm missed the measured one by 4 percentage points in the median, but by 19 to 28 in copper, TiN and AuAl₂, and in an earlier test by 38 in VN."}, "notes": ["The spectrum is that of independent particles, without local fields or spin–orbit coupling. The free electrons' damping isn't calculated, but taken as 0.1 eV. The transitions between bands are smeared by 0.1 eV, and their lifetimes, which would smooth peaks and dips, are left out.", "A reflectance is a flat surface's at normal incidence, and the colour is that of its mirror reflection in daylight. They and ε are means over polarisations. The film is free-standing and has that mean ε, and the sunlight is AM1.5G. The sphere is far smaller than the wavelength, and a value for a range is a mean over photon energy. The dip is the lowest clear local minimum from 390 to 750 nm, and its place is only rough.", "The lowest plasmon is taken as the first energy at which ε₁ rises through zero with an ε₂ under 2, or under 5 if that zero is sharp. The strongest peak of energy loss can lie far higher."], "caution": "Some of these results are doubtful; see the notes after them.", "structure": {"cell": {"a": 16.735, "b": 3.644, "c": 7.622, "beta": 102.42}, "sites": [["Sc", "4i", 0.14, 0, 0.074], ["Sc", "4i", 0.5007, 0, 0.2045], ["B", "2a", 0, 0, 0], ["Br", "2c", 0, 0, 0.5], ["Br", "4i", 0.3282, 0, 0.1721], ["Cl", "4i", 0.3401, 0, 0.6831]], "relaxed_in": "r²SCAN", "starting_structure": "a calculated one from the Open Quantum Materials Database"}, "values": {"unscreened_plasma_energy_of_free_electrons_eV": 1.99, "least_unscreened_plasma_energy_over_polarisations_eV": 0.62, "polarisation_of_plasmon_and_onset": "in the direction in which the crystal conducts best", "lowest_plasmon_eV": 1.21, "interband_onset_eV": null, "width_of_clear_window_above_plasmon_eV": 0.04, "reflectance_percent": {"450 nm": 16, "550 nm": 24, "633 nm": 30, "650 nm": 30}, "permittivity_at_633_nm": {"ε1": 4.8, "ε2": 7.1}, "dip_in_reflectance": {"wavelength_nm": 420, "reflectance_percent": 16}, "interband_ε2": {"0.5 eV": 5.3, "0.75 eV": 0.73, "1 eV": 0.62, "1.25 eV": 0.6, "1.5 eV": 2.8, "2 eV": 6.8, "3 eV": 2.6, "5 eV": 2.4}, "colour_CIELAB": {"L*": 56, "a*": 4, "b*": 15, "C*": 16}, "sunlight_absorbed_by_an_opaque_piece_percent": 73, "daylight_through_a_10_nm_film_percent": 60, "width_of_hyperbolic_range_eV": 0.55, "absorption_of_a_small_sphere_in_water_um2_per_um3": {"400 to 700 nm": 14, "700 to 1350 nm": 8.1}, "mean_interband_ε2_from_800_to_2500_nm": 1.4}, "ground_state": {"method": "r²SCAN", "program": "dft", "energy_above_hull_meV_per_atom": 0, "magnetic_order": "none"}, "notes_on_the_results": {"notes": ["The free electrons' plasma energy is 1.99 eV (3.3 along b, 0.9 at 13° from c and 0.6 at 25° from a). The plasmon is given for light polarised in the direction in which the crystal conducts best. With the transitions between bands, the lowest plasmon lies at 1.21 eV, where that polarisation's ε₁ rises through zero and ε₂, with the free electrons' part, is 1.4.", "Up to 8 eV, the mean ε₂ of the transitions between bands has 5 peaks, of which the lowest in energy and the most prominent are 6.2 at 0.4 eV, 7.1 at 1.9 eV, 4.2 at 4.5 eV and 6.1 at 7.2 eV. For light polarised in the direction in which the crystal conducts best, the ε₂ of the transitions between bands is already over 1 at 0.3 eV, the lowest energy that is looked at, so no onset is given. But it falls under 1 higher up. Counting only energies below 5 eV, it stays there longest from 0.54 eV, and that stretch ends at 1.25 eV. It stays under 1 from the plasmon up to 1.25 eV, which is a clear window of 0.04 eV, less than the transitions are smeared by.", "At 633 nm, by axis, ε is 2.8 + 4.7i along b, 3.4 + 12i perpendicular to the bc plane and 8.1 + 4.8i along c. Depending on the polarisation, the reflectance runs from 23 to 41%, a contrast of 18 points.", "Between 0.5 and 5 eV, a small sphere of it in water absorbs with its most prominent peak at 1.02 eV, where its cross-section for each volume is 32 μm² per μm³ and ε is −3.6 + 1.2i for the polarisation that absorbs most. The sphere's plasmon needs ε₁ near −3.5 and a small ε₂.", "From 0.59 eV to 1.14 eV the crystal is hyperbolic: ε₁ is negative for one polarisation and positive for another, and in both larger in size than ε₂. The loss matters least at 0.75 eV, where ε is −13 + 2.5i along b and 5.2 + 1.0i at 37° from c. Its lower end is set by the positive ε₁, and just beyond it ε is 3.6 + 3.7i at 41° from c. Its upper end is set by the negative ε₁, and just beyond it ε is −0.99 + 1.2i along b.", "Its free electrons move almost only along one direction. Such a metal often opens a gap by a Peierls distortion, which needs a larger cell or less symmetry than the relaxation allows."]}, "run_times": {"this_property": ["r²SCAN single point with independent-particle optics (10 atoms, 288 k-points, 144-point k-mesh for the optics, 126 bands, k·p interpolation between the k-points): 34 s on 16 vCPUs (AMD EPYC)."]}}